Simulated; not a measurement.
{"material": "amorphous Sb₂₀Te₈₀", "family": "selector and phase-change alloys", "design": {"base": "Te", "second": "Sb", "second_percent": 20, "third": null, "third_percent": 0, "fourth": null, "fourth_percent": 0}, "nominal_atomic_percent": {"Sb": 20.0, "Te": 80.0}, "method": "One cell of this glass, which learned potentials quenched from the melt and DFT then relaxed. One cell's values scatter about the glass's. The melts were cooled under a load, which was chosen to bring six trial glasses near their measured densities. So fast a quench leaves more disorder than a real glass has, and the composition may really crystallise or unmix. VASP then calculated the cells in r²SCAN+rVV10 at one k-point, without spin. A cell counts as relaxed if no force is over 0.15 eV/Å. A learned potential proposes how the ions follow a strain or a field, and directions in which it slides are pinned. That can leave one cell's modulus a fifth too high. The moduli are Voigt's averages, an upper bound. Neighbours are counted within 0.4 Å of the sum of their covalent radii but not across four-membered rings, and their means are over the atoms. The mean bond length averages each kind of bond's median. The formation energy is from the elements' crystals and molecules, whose runs had their own cutoff and k-meshes, with no correction. The electrons' responses are plain r²SCAN's. The spectrum is of independent electrons on a finer mesh, with the empty bands raised by HSE06's shift. Tauc's line is fitted where α is 100,000 to 400,000 per cm. The index is at 1550 nm, from that spectrum alone. The index leaves out the defects' absorption, below the Tauc gap or under 0.25 eV in r²SCAN. A nearly gapless cell's index can be a fifth from the others'.", "check_against_measurements": {"summary": "Against measurements on chalcogenide films and glasses, this method's mean error, and its root-mean-square error in a change, were: density 3% low and 4% (32 cases, and 1 with no value); Young's modulus 14% low and 20% (32 cases); index 7% high and 11% (18 cases); dielectric constant κ 4% high and 24% (8 cases, and 2 with no value); Tauc gap 22% low and 29% (27 cases). Over amorphous materials of all sorts, they were 1% high and 2% for 50 bond lengths, and 1% high and 13% for 53 coordination numbers. Between like materials the Tauc gap did no better than predicting no change. There were too few cases to judge dielectric constant κ. No formation energy or thermal conductivity was compared.", "properties": {"density": {"bar": "met", "least_change_taken_as_resolved": "10%"}, "Young's modulus": {"bar": "missed, with an error in a change of 20%, against a bar of 13% and 44% for predicting no change", "least_change_taken_as_resolved": "22%"}, "refractive index": {"bar": "missed, with an error in a change of 11%, against a bar of 3.5% and 22% for predicting no change", "least_change_taken_as_resolved": "13%"}, "mean bond length": {"bar": "missed, with an error in a change of 2.7% among films, against a bar of 2% and 22% for predicting no change", "least_change_taken_as_resolved": "4%"}, "mean coordination number": {"bar": "missed, with an error in a change of 13% (15% among films), against a bar of 10% and 69% for predicting no change", "least_change_taken_as_resolved": "17%"}}, "failed": {"Tauc gap, between like materials": "an error in a change of 29%, against a bar of 9% and 24% for predicting no change"}}, "atoms_in_the_cell": {"Sb": 20, "Te": 80}, "density_g_per_cm3": 5.848, "youngs_modulus_gpa": 17.407, "mean_coordination": 2.44, "mean_bond_length_angstrom": 2.883, "formation_energy_ev_per_atom": 0.063, "bulk_modulus_gpa": 15.605, "shear_modulus_gpa": 6.623, "failures": [], "structure_from_the_learned_potential": {"cubic_cell_side_angstrom": 15.093, "positions_angstrom": {"Sb": [[12.107, 9.289, 5.297], [9.629, 0.987, 0.319], [9.949, 10.564, 14.912], [8.35, 0.547, 11.363], [2.392, 5.294, 10.521], [10.932, 13.383, 5.897], [14.46, 1.12, 6.086], [10.158, 6.832, 12.54], [3.578, 12.634, 1.803], [12.012, 13.828, 13.358], [3.986, 7.293, 6.805], [4.804, 4.508, 14.528], [5.994, 0.874, 2.014], [13.526, 7.967, 10.67], [12.229, 0.053, 9.613], [0.795, 10.315, 2.402], [7.95, 10.444, 7.022], [1.61, 13.51, 9.17], [6.828, 11.504, 12.506], [5.381, 2.937, 9.414]], "Te": [[7.32, 9.08, 10.736], [13.357, 9.166, 1.373], [12.397, 5.238, 11.834], [0.059, 11.903, 4.695], [7.915, 5.636, 7.721], [0.316, 4.125, 13.663], [10.676, 3.841, 0.587], [2.024, 3.959, 0.834], [13.518, 11.128, 14.273], [15.0, 14.741, 13.09], [4.592, 6.598, 2.763], [3.388, 12.305, 7.266], [12.063, 14.961, 1.19], [3.799, 3.234, 12.218], [10.385, 5.744, 4.658], [10.896, 10.952, 7.392], [14.113, 3.439, 8.725], [7.711, 12.498, 5.063], [3.637, 10.215, 0.34], [13.038, 3.774, 2.054], [11.836, 12.617, 10.719], [7.018, 15.008, 6.174], [12.256, 11.939, 3.562], [10.991, 1.317, 12.308], [6.352, 13.2, 1.226], [7.15, 9.989, 14.908], [2.087, 6.889, 1.239], [5.47, 0.046, 9.445], [9.501, 7.723, 8.852], [9.199, 13.285, 14.106], [4.806, 15.028, 4.432], [5.093, 13.689, 13.784], [4.417, 7.123, 13.479], [8.638, 0.802, 2.994], [3.735, 10.97, 4.125], [3.489, 3.725, 5.854], [10.057, 2.189, 7.12], [14.51, 10.729, 10.023], [7.716, 12.175, 9.194], [11.73, 1.719, 4.963], [11.364, 3.79, 9.307], [13.736, 1.909, 15.061], [2.548, 0.989, 0.451], [9.317, 14.596, 8.341], [11.767, 7.13, 7.264], [6.943, 6.768, 12.252], [3.36, 14.755, 11.159], [13.487, 13.705, 7.293], [0.923, 7.925, 4.305], [0.154, 9.602, 6.455], [4.434, 3.722, 3.106], [2.232, 0.128, 7.027], [2.304, 3.107, 8.713], [14.296, 6.533, 14.824], [8.189, 3.161, 10.293], [10.442, 7.404, 0.267], [14.132, 5.079, 6.348], [8.736, 4.631, 2.639], [9.572, 11.343, 2.557], [2.055, 0.954, 3.145], [13.448, 6.948, 3.631], [6.707, 1.343, 13.708], [2.392, 11.279, 13.223], [6.637, 7.056, 5.687], [4.792, 6.24, 9.336], [1.749, 9.145, 9.945], [14.832, 0.868, 10.6], [0.794, 7.036, 8.318], [5.781, 9.402, 3.212], [6.227, 3.116, 6.651], [7.794, 6.915, 1.164], [0.452, 7.971, 12.672], [7.702, 3.993, 14.056], [4.441, 10.325, 11.54], [11.359, 9.317, 11.961], [0.099, 12.771, 0.701], [0.611, 3.64, 4.597], [14.561, 15.028, 3.48], [9.745, 8.578, 3.801], [4.857, 9.909, 7.832]]}}, "structure_relaxed_by_dft": {"cubic_cell_side_angstrom": 15.312, "positions_angstrom": {"Sb": [[12.205, 9.446, 5.463], [9.72, 0.927, 0.509], [9.957, 10.685, 15.067], [8.345, 0.369, 11.883], [2.69, 5.643, 10.702], [10.539, 13.342, 6.037], [14.319, 1.292, 6.03], [10.44, 6.745, 12.79], [3.392, 12.425, 1.917], [12.061, 14.046, 13.504], [4.334, 7.455, 7.088], [5.44, 4.376, 14.461], [5.985, 0.589, 2.092], [13.882, 7.413, 10.982], [12.018, 0.272, 9.781], [0.507, 10.857, 2.514], [7.63, 10.607, 7.511], [1.027, 13.987, 9.204], [6.917, 11.641, 12.498], [5.287, 3.04, 9.638]], "Te": [[8.113, 9.789, 10.73], [13.578, 9.4, 1.337], [13.174, 4.899, 11.988], [14.862, 12.289, 4.935], [8.256, 5.675, 7.727], [0.655, 4.004, 14.257], [10.879, 3.642, 0.898], [2.686, 3.634, 1.088], [13.603, 11.505, 14.194], [15.06, 15.229, 13.314], [5.129, 6.665, 3.074], [2.89, 12.884, 7.254], [12.238, 15.044, 1.128], [3.945, 3.323, 12.353], [10.749, 5.81, 4.904], [10.916, 11.089, 7.689], [14.48, 3.472, 8.632], [7.742, 12.483, 5.305], [2.99, 10.28, 0.083], [13.417, 3.681, 2.514], [11.903, 12.991, 10.844], [6.929, 15.233, 6.288], [11.841, 11.953, 3.646], [10.943, 1.35, 12.617], [6.027, 13.122, 0.911], [7.268, 9.913, 14.846], [3.093, 6.918, 1.158], [5.203, 0.169, 9.675], [10.028, 7.392, 8.978], [9.266, 13.429, 14.165], [4.815, 14.858, 4.433], [4.855, 14.297, 13.807], [4.623, 7.073, 14.1], [8.642, 0.543, 3.12], [3.871, 10.843, 4.246], [3.917, 3.585, 5.739], [10.117, 2.338, 7.382], [14.369, 10.791, 9.199], [7.294, 12.772, 9.344], [11.73, 2.333, 5.095], [11.873, 3.872, 9.504], [14.047, 2.008, 0.215], [2.527, 0.796, 0.912], [9.121, 14.951, 8.483], [12.229, 6.921, 7.183], [7.765, 7.367, 12.046], [2.981, 15.108, 11.248], [13.301, 14.284, 7.45], [1.129, 8.375, 3.982], [15.164, 9.86, 6.633], [5.085, 3.494, 3.183], [2.074, 0.324, 7.176], [2.532, 3.523, 8.785], [14.894, 6.468, 15.184], [8.235, 3.143, 10.927], [10.6, 7.538, 0.248], [15.132, 5.348, 6.329], [8.804, 4.482, 2.544], [9.318, 11.342, 2.433], [1.91, 0.285, 3.548], [13.816, 7.516, 3.514], [6.717, 1.165, 14.127], [2.663, 11.985, 13.195], [7.051, 7.397, 5.86], [5.234, 6.46, 9.642], [1.425, 9.666, 10.248], [14.691, 1.08, 10.702], [1.455, 7.428, 8.563], [6.032, 9.404, 3.332], [6.444, 2.927, 6.782], [8.024, 6.795, 0.992], [0.486, 8.0, 12.998], [8.2, 4.344, 13.451], [4.447, 10.633, 11.556], [11.787, 9.107, 11.979], [15.202, 13.196, 0.39], [0.634, 3.657, 4.343], [14.422, 15.028, 3.579], [9.832, 8.325, 4.093], [4.677, 10.183, 7.733]]}}, "run_times": ["melt and quench on a learned NEP in LAMMPS, and an anneal on PET-MAD-S 1.6, 6 runs (100 atoms): 637 to 1,322 s each on 4 vCPUs (AMD EPYC, Intel Xeon).", "r²SCAN+rVV10 relaxation in VASP, 5 runs (100 atoms): 1,163 to 2,807 s each on 16 vCPUs (AMD EPYC).", "a step, with no result, 3 runs: 114 to 154 s each on 16 vCPUs (AMD EPYC).", "r²SCAN+rVV10 elastic constants in VASP, 4 runs (100 atoms): 855 to 2,400 s each on 16 vCPUs (AMD EPYC, Intel Xeon).", "HSE06 levels in VASP, 3 runs (100 atoms): 260 to 359 s each on 16 vCPUs (AMD EPYC).", "r²SCAN optical spectrum in VASP, 3 runs (100 atoms): 537 to 629 s each on 16 vCPUs (AMD EPYC, Intel Xeon).", "r²SCAN+rVV10 elastic constants in VASP, with no result: 246 s on 16 vCPUs (AMD EPYC)."]}